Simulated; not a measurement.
{"material": "amorphous Y₂O₃", "defect": "Co in place of Y", "method": "These results are calculated by density functional theory, in the hybrid HSE06 unless a key names another functional. The film is modelled by 6 periodic cells, with no surface, which were chosen from 12 for a low energy and a wide gap. First the learned potential PET-MAD-S 1.6 quenched them from the melt at about 600 K/ps, with springs to keep hot anions from pairing. r²SCAN then aged each by keeping whichever of over 100 local disturbances lowered it, and r²SCAN+rVV10 relaxed it to zero stress. Plain r²SCAN then relaxed its atoms once more. Each site is a random Y atom of a cell. The film only relaxes about the defect, and isn't melted or annealed with it, so an impurity that was there during growth may be bonded otherwise. Our plane-wave PAW DFT code relaxed each charge at fixed volume and spin, first in r²SCAN (500 eV) from distorted starts and from the neighbouring charges' structures, and then in HSE06 (450 eV) from the best of those, at the k-point (¼, ¼, ¼), with Γ too for the band edges. Spin–orbit coupling and zero-point motion are left out. Charged cells have Kumagai and Oba's correction, and vertical levels that of Gake et al., both in our own code, with the film's dielectric constants from perturbation theory in r²SCAN, at Γ in one to three of its cells.", "known_error": "In our tests, mostly on vacancies, H and main-group guests in oxides and nitrides, a site's thermodynamic level in HSE06 moved by 0.05 eV in VASP at the same structures (root mean square), by 0.2 in a cell four times as large, and by 0.2 with 60% more starts, which moved a mean of six sites by 0.1. Most hardly moved, and a few by 1 eV or more. Those starts moved HSE06's vertical levels by 0.4 eV, and formation energies in both HSE06 and r²SCAN by 0.2, apart from two sites in Si₃N₄. Where we compared them, HSE06's gaps of such cells lay from about 1.5 eV under measured ones (SiO₂ and AlN) to about 1 over (Nb₂O₅), so whether a level near an edge is in a real film's gap isn't settled.", "check_against_measurements": "In HSE06, eleven vertical levels in amorphous oxides were 0.9 eV from measured absorption, photoemission and detrapping energies (root mean square), which misses our bar of 0.6, though an absorption also has the attraction that these leave out. The error in a change was 1.2 eV, against 2.1 for predicting none. HSE06's thermodynamic levels in two silicate glasses failed against redox potentials in melts: under 80% of pairs were in order, and changes were worse than predicting none. A melt compensates each charge and these cells don't, and the errors follow the defect's charge, by about 1 eV for each unit.", "definitions": "A level is the Fermi level at which two relaxed charges are equal in energy, whatever barrier lies between them. A vertical level keeps the atoms of its first charge, and has no attraction between electron and hole. Each method's edges are its own highest filled and lowest empty levels of the same cell with nothing added. They can be tail states, and they and the film's own traps can lie on the miscoordinated atoms that a fast quench leaves. U is the level at which a charge gains an electron less that at which it loses one. It is given only at sites where every carrier is on or beside the defect, and the spin on the Co changes in both steps with no bond between anions made or broken, so its mean needn't be the difference of the mean levels. A carrier counts as spread if under about half of it lies in a sphere of 15 atoms' volume. So small a cell can't hold a shallow, hydrogen-like state. A state with no unpaired electron is spin-restricted. Each method has its own state of each charge, which is the lowest that it found, except that one with a spread carrier has to be 0.7 eV lower to count, and one with a carrier trapped elsewhere 0.5 eV. Charges that weren't tried can be lower, as the film itself can trap further carriers. A bond is any contact within 0.45 Å of the covalent radii's sum that no third atom bridges at over 80°. Formation energies have the Fermi level at the method's own valence edge, and exchange atoms with fcc Co and hcp Y. They leave out what the glass itself gained, where undoing the defect shows a gain. If the Co held all the change, its formal valence would be the charge plus 3. An atom's spin or share is that in its Voronoi cell.", "charges_tried": ["+1", "0", "−1", "−2"], "site": "1 of 6", "caution": "Some of these results are doubtful; see the notes after them.", "place_angstrom": [0.34, 4.14, 1.16], "bonds_of_the_Y_that_was_there_in_r2scan": "O at 2.14, O at 2.21, O at 2.30, O at 2.32, O at 2.39, O at 2.40, O at 2.84 Å", "the_host_cells_atoms_by_number_of_bonds_in_r2scan": {"O": {"3": 5, "4": 50, "5": 8}, "Y": {"5": 7, "6": 25, "7": 10}}, "structure_before_relaxing_made_from_the_r2scan_host": {"lattice_angstrom": [[11.447, -0.63, -0.244], [-0.638, 11.466, -0.022], [-0.244, -0.023, 11.673]], "positions_angstrom": {"O1": [-1.3, 8.05, 9.41], "O2": [4.0, 6.81, 1.07], "O3": [8.8, 2.86, 5.85], "O4": [5.78, 7.63, 10.73], "O5": [1.81, 8.59, 10.9], "O6": [0.43, 0.44, 5.36], "O7": [6.65, 5.48, 5.06], "O8": [5.07, 10.52, 9.45], "O9": [8.83, 3.55, 8.6], "O10": [-0.7, 9.16, 1.56], "O11": [3.19, 5.46, 10.07], "O12": [2.24, 10.98, 5.9], "O13": [8.28, -0.29, 6.14], "O14": [6.26, 0.09, 3.66], "O15": [3.52, 0.38, 0.17], "O16": [0.03, 3.44, 5.48], "O17": [-0.06, -0.43, 8.0], "O18": [3.64, 8.21, 5.31], "O19": [1.57, 3.21, 3.0], "O20": [1.84, 8.87, 2.62], "O21": [0.8, 0.23, 2.47], "O22": [4.72, 2.77, 2.0], "O23": [3.01, 5.08, 6.77], "O24": [7.94, 8.95, 0.89], "O25": [8.37, 0.71, 9.54], "O26": [5.53, 4.9, 7.53], "O27": [2.99, 2.26, 8.83], "O28": [9.39, 0.52, 3.33], "O29": [6.64, 1.1, 11.92], "O30": [5.51, 8.12, 3.34], "O31": [0.7, 2.22, -0.08], "O32": [1.08, 6.11, 1.84], "O33": [-0.35, 8.97, 4.67], "O34": [5.81, 2.56, 5.43], "O35": [0.27, 5.18, 10.81], "O36": [4.89, 10.85, 6.35], "O37": [9.27, 5.97, 3.02], "O38": [9.59, -0.06, 0.45], "O39": [6.35, 5.49, 1.85], "O40": [11.61, 1.63, 8.48], "O41": [9.11, 3.28, -0.02], "O42": [0.09, 5.55, 8.01], "O43": [2.23, 10.83, 8.69], "O44": [5.15, 9.82, 0.6], "O45": [5.81, 1.82, 8.56], "O46": [5.98, 4.23, 10.79], "O47": [6.59, 8.0, 6.32], "O48": [10.36, 3.0, 2.43], "O49": [-0.21, 10.53, -0.76], "O50": [1.36, 8.22, 7.58], "O51": [3.91, 5.42, 4.12], "O52": [2.92, 2.34, 5.83], "O53": [8.22, 9.22, 4.02], "O54": [7.69, 6.01, 8.68], "O55": [8.14, 9.51, 9.65], "O56": [3.49, 0.3, 3.05], "O57": [7.76, 3.11, 3.06], "O58": [9.33, 6.18, -0.13], "O59": [0.42, 6.11, 4.71], "O60": [4.09, 7.62, 8.34], "O61": [9.28, 5.51, 5.91], "O62": [2.62, 3.92, 0.46], "O63": [9.37, 8.07, 6.42], "Y64": [1.16, 10.48, 4.11], "Y65": [1.22, 10.2, 0.86], "Y66": [7.77, 1.39, 4.68], "Y67": [1.62, 0.89, 7.28], "Y68": [4.86, 6.48, 6.02], "Y69": [3.28, 9.46, 7.07], "Y70": [6.36, 11.52, 7.91], "Y71": [11.13, 6.74, 6.16], "Y72": [5.57, 5.92, 9.46], "Y73": [9.8, 5.29, 9.64], "Y74": [4.41, 0.82, 4.96], "Y75": [7.59, 4.46, 6.9], "Y76": [2.62, 1.95, 1.62], "Y77": [8.35, 4.93, 1.28], "Y78": [1.99, 4.41, 4.89], "Y79": [5.32, 0.27, 1.66], "Y80": [4.69, 4.58, 0.61], "Y81": [-2.12, 10.66, 2.46], "Y82": [8.75, 1.7, 1.48], "Y83": [0.02, 1.93, 3.84], "Y84": [0.39, 9.52, 9.13], "Y85": [10.55, 3.02, 7.24], "Y86": [8.13, 7.09, 4.72], "Y87": [9.85, 4.14, 4.25], "Y88": [2.1, 6.53, 0.02], "Y89": [10.53, 0.22, 10.05], "Y90": [3.43, 7.42, 3.22], "Y91": [7.4, 2.61, 10.11], "Y92": [9.57, 10.1, 5.76], "Y93": [6.12, 7.79, 1.3], "Y94": [7.08, 10.56, -0.57], "Y95": [2.21, 6.3, 8.28], "Y96": [4.32, 3.16, 7.29], "Y97": [4.16, 0.7, 9.82], "Y98": [1.54, 3.42, 10.1], "Y99": [4.05, 8.82, 10.4], "Y100": [8.08, 8.0, 8.1], "Y101": [6.09, 9.63, 4.83], "Y102": [5.78, 4.07, 3.63], "Y103": [9.33, 8.27, 11.15], "Y104": [-0.12, 7.55, 2.96], "Co105": [0.34, 4.14, 1.16]}}, "gap_in_hse06_ev": 5.4, "gap_in_r2scan_ev": 4.39, "levels": [{"charges": "+1/0", "above_valence_edge_in_hse06_ev": 1.1, "below_conduction_edge_in_hse06_ev": 4.3, "above_valence_edge_in_r2scan_ev": 0.97}, {"charges": "0/−1", "above_valence_edge_in_hse06_ev": 1.8, "below_conduction_edge_in_hse06_ev": 3.6, "above_valence_edge_in_r2scan_ev": 1.54}, {"charges": "−1/−2", "above_valence_edge_in_hse06_ev": 4.4, "below_conduction_edge_in_hse06_ev": 1.0, "above_valence_edge_in_r2scan_ev": 3.32}], "vertical_levels": [{"from_charge": "+1", "to_charge": "0", "above_valence_edge_in_hse06_ev": 2.22, "below_conduction_edge_in_hse06_ev": 3.18}, {"from_charge": "0", "to_charge": "−1", "above_valence_edge_in_hse06_ev": 2.93, "below_conduction_edge_in_hse06_ev": 2.47}, {"from_charge": "−1", "to_charge": "0", "above_valence_edge_in_hse06_ev": 0.66, "below_conduction_edge_in_hse06_ev": 4.74}, {"from_charge": "−1", "to_charge": "−2", "above_valence_edge_in_hse06_ev": 5.42, "below_conduction_edge_in_hse06_ev": -0.02, "notes_on_hse06": ["Here it lies within the conduction band."]}, {"from_charge": "−2", "to_charge": "−1", "above_valence_edge_in_hse06_ev": 3.26, "below_conduction_edge_in_hse06_ev": 2.14}], "u_by_charge_in_hse06_ev": {"0": 0.7, "−1": 2.6}, "states_in_hse06": [{"charge": "+1", "unpaired_electrons": 1, "carriers": "on or beside the defect", "lowest_of_the_charges_tried_at_fermi_levels": "below 1.10 eV", "correction_included_in_hse06_ev": 0.01, "bonds_of_the_added_Co": "O at 1.84, O at 1.88, O at 1.89, O at 1.91, O at 1.92, O at 1.98 Å", "atoms_with_most_spin": [{"atom": "Co105", "spin": 1.07}], "other_minima": [{"uncorrected_energy_over_this_in_hse06_ev": 0.15, "unpaired_electrons": 3, "carriers": "some trapped elsewhere in the film"}, {"uncorrected_energy_over_this_in_hse06_ev": 0.32, "unpaired_electrons": 1, "carriers": "some trapped elsewhere in the film"}, {"uncorrected_energy_over_this_in_hse06_ev": 0.43, "unpaired_electrons": 3}, {"uncorrected_energy_over_this_in_hse06_ev": 0.63, "unpaired_electrons": 5}], "unpaired_electrons_tried_in_either_method": [1, 3, 5], "starts": {"HSE06": 5, "r²SCAN": 19}, "largest_force_ev_per_angstrom": 0.032, "relaxed_positions_of_atoms_that_moved_over_0.15_angstrom": {"O1": [-1.3, 7.91, 9.48], "O8": [4.99, 10.4, 9.3], "O11": [2.91, 5.44, 10.18], "O15": [3.36, 0.39, 0.26], "O19": [1.62, 3.35, 3.08], "O25": [8.2, 0.64, 9.4], "O27": [2.83, 2.3, 9.09], "O28": [9.64, 0.81, 3.06], "O29": [6.08, 0.98, 11.39], "O31": [0.52, 2.66, 0.64], "O32": [1.41, 6.0, 2.18], "O34": [5.95, 2.52, 5.19], "O35": [0.08, 5.14, 11.58], "O36": [4.87, 10.75, 6.23], "O37": [9.31, 6.1, 3.13], "O38": [9.59, -0.07, 0.2], "O40": [11.43, 1.51, 8.71], "O41": [8.8, 3.34, -0.15], "O42": [0.23, 5.04, 8.77], "O45": [5.63, 1.76, 8.42], "O46": [5.63, 4.11, 10.53], "O48": [10.71, 3.63, 2.18], "O52": [2.98, 2.22, 6.03], "O57": [8.02, 3.34, 3.12], "O58": [9.17, 6.22, -0.07], "O62": [2.52, 4.05, 0.67], "Y66": [7.86, 1.5, 4.42], "Y67": [1.69, 0.78, 7.37], "Y70": [6.22, 11.53, 7.76], "Y71": [11.12, 6.95, 6.05], "Y73": [9.67, 5.14, 9.87], "Y77": [8.46, 4.86, 1.43], "Y78": [1.99, 4.64, 4.88], "Y82": [9.85, 1.9, 1.02], "Y83": [0.17, 1.97, 4.0], "Y85": [10.51, 2.92, 7.36], "Y89": [10.27, -0.17, 9.62], "Y91": [7.15, 2.53, 10.07], "Y94": [6.97, 10.57, -0.68], "Y96": [4.12, 3.22, 7.54], "Y98": [1.24, 3.55, 10.26], "Co105": [0.87, 4.32, 1.53]}}, {"charge": "0", "unpaired_electrons": 4, "carriers": "on or beside the defect", "lowest_of_the_charges_tried_at_fermi_levels": "above 1.10 eV and below 1.80 eV", "bonds_of_the_added_Co": "O at 1.80, O at 1.82, O at 1.88, O at 1.92 Å", "atoms_with_most_spin": [{"atom": "Co105", "spin": 3.1}, {"atom": "O48", "spin": 0.24, "from_the_added_atom_angstrom": 1.8, "bonds": "Co at 1.82, Y at 2.25, Y at 2.38, Y at 2.54 Å"}, {"atom": "O32", "spin": 0.24, "from_the_added_atom_angstrom": 1.8, "bonds": "Co at 1.80, Y at 2.17, Y at 2.25, Y at 2.67 Å"}, {"atom": "O19", "spin": 0.19, "from_the_added_atom_angstrom": 1.9, "bonds": "Co at 1.88, Y at 2.21, Y at 2.24, Y at 2.28 Å"}], "other_minima": [{"uncorrected_energy_over_this_in_hse06_ev": 0.09, "unpaired_electrons": 2}, {"uncorrected_energy_over_this_in_hse06_ev": 0.16, "unpaired_electrons": 4}, {"uncorrected_energy_over_this_in_hse06_ev": 0.21, "unpaired_electrons": 0}], "unpaired_electrons_tried_in_either_method": [0, 2, 4], "starts": {"HSE06": 4, "r²SCAN": 23}, "largest_force_ev_per_angstrom": 0.039, "relaxed_positions_of_atoms_that_moved_over_0.15_angstrom": {"O8": [5.02, 10.37, 9.28], "O11": [3.34, 5.66, 10.3], "O14": [6.41, 0.06, 3.56], "O15": [3.42, 0.36, 0.33], "O19": [1.92, 3.23, 3.37], "O21": [0.99, 0.4, 2.48], "O23": [2.94, 5.09, 7.08], "O27": [2.95, 2.32, 9.31], "O28": [9.65, 0.75, 3.06], "O29": [6.1, 0.94, 11.4], "O31": [0.16, 2.11, -0.2], "O32": [1.34, 6.24, 2.1], "O34": [6.0, 2.55, 5.14], "O35": [0.53, 5.39, 10.38], "O38": [9.44, -0.2, 0.32], "O39": [6.37, 5.46, 1.69], "O41": [8.82, 3.24, -0.04], "O42": [-0.01, 5.57, 7.79], "O45": [5.69, 1.74, 8.45], "O46": [5.76, 4.13, 10.56], "O48": [10.92, 3.29, 2.29], "O51": [3.87, 5.45, 4.28], "O52": [3.03, 2.32, 6.18], "O56": [3.64, 0.4, 3.21], "O57": [8.02, 3.41, 3.09], "O58": [9.48, 6.13, -0.13], "O62": [2.36, 3.97, 0.73], "Y66": [7.9, 1.49, 4.38], "Y74": [4.52, 0.91, 5.11], "Y76": [2.77, 1.9, 1.83], "Y78": [2.01, 4.54, 5.23], "Y82": [9.96, 1.78, 0.93], "Y83": [0.18, 1.96, 3.98], "Y89": [10.39, -0.04, 9.72], "Y91": [7.24, 2.53, 10.09], "Y94": [6.99, 10.49, -0.68], "Y95": [2.01, 6.27, 8.55], "Y96": [4.16, 3.25, 7.74], "Y97": [4.25, 0.65, 9.99], "Y98": [1.22, 3.28, 10.34], "Y104": [-0.12, 7.68, 3.05], "Co105": [1.17, 4.45, 2.15]}}, {"charge": "−1", "unpaired_electrons": 3, "carriers": "on or beside the defect", "lowest_of_the_charges_tried_at_fermi_levels": "above 1.80 eV and below 4.40 eV", "correction_included_in_hse06_ev": 0.1, "bonds_of_the_added_Co": "O at 1.90, O at 1.91, O at 1.97, O at 2.06 Å", "atoms_with_most_spin": [{"atom": "Co105", "spin": 2.67}], "unpaired_electrons_tried_in_either_method": [1, 3], "starts": {"HSE06": 1, "r²SCAN": 26}, "largest_force_ev_per_angstrom": 0.012, "relaxed_positions_of_atoms_that_moved_over_0.15_angstrom": {"O8": [5.01, 10.36, 9.3], "O11": [3.37, 5.71, 10.28], "O14": [6.4, 0.06, 3.56], "O15": [3.41, 0.37, 0.34], "O19": [1.95, 3.18, 3.43], "O20": [1.86, 9.03, 2.65], "O21": [0.95, 0.41, 2.48], "O23": [2.92, 5.08, 7.09], "O25": [8.27, 0.65, 9.43], "O27": [2.94, 2.3, 9.3], "O28": [9.62, 0.73, 3.08], "O29": [6.09, 0.93, 11.4], "O31": [0.15, 2.1, -0.2], "O32": [1.42, 6.36, 2.15], "O33": [-0.25, 9.07, 4.74], "O34": [5.99, 2.56, 5.14], "O35": [0.53, 5.37, 10.38], "O38": [9.43, -0.19, 0.32], "O39": [6.4, 5.45, 1.66], "O41": [8.79, 3.23, -0.03], "O42": [-0.06, 5.59, 7.83], "O45": [5.69, 1.73, 8.45], "O46": [5.72, 4.1, 10.5], "O48": [10.83, 3.29, 2.35], "O51": [3.88, 5.47, 4.28], "O52": [3.04, 2.31, 6.22], "O56": [3.63, 0.42, 3.21], "O57": [7.99, 3.42, 3.13], "O58": [9.49, 6.11, -0.13], "O62": [2.45, 3.95, 0.65], "Y66": [7.89, 1.5, 4.38], "Y74": [4.51, 0.92, 5.12], "Y76": [2.76, 1.97, 1.84], "Y77": [8.47, 4.87, 1.36], "Y78": [2.01, 4.54, 5.2], "Y82": [9.98, 1.79, 0.95], "Y83": [0.16, 2.0, 3.98], "Y89": [10.38, -0.04, 9.73], "Y91": [7.23, 2.52, 10.09], "Y94": [6.98, 10.48, -0.67], "Y95": [2.01, 6.27, 8.56], "Y96": [4.16, 3.26, 7.76], "Y97": [4.24, 0.64, 10.0], "Y98": [1.24, 3.27, 10.37], "Y104": [-0.09, 7.68, 3.06], "Co105": [1.16, 4.47, 2.17]}}, {"charge": "−2", "unpaired_electrons": 2, "carriers": "on or beside the defect", "lowest_of_the_charges_tried_at_fermi_levels": "above 4.40 eV", "correction_included_in_hse06_ev": 0.42, "bonds_of_the_added_Co": "O at 1.97, O at 1.99, O at 2.12, O at 2.18 Å", "atoms_with_most_spin": [{"atom": "Co105", "spin": 1.97}], "other_minima": [{"uncorrected_energy_over_this_in_hse06_ev": 0.07, "unpaired_electrons": 2}], "unpaired_electrons_tried_in_either_method": [0, 2, 4], "starts": {"HSE06": 2, "r²SCAN": 24}, "largest_force_ev_per_angstrom": 0.011, "relaxed_positions_of_atoms_that_moved_over_0.15_angstrom": {"O8": [5.01, 10.35, 9.3], "O11": [3.39, 5.67, 10.24], "O14": [6.38, 0.08, 3.56], "O15": [3.4, 0.38, 0.32], "O19": [2.03, 3.07, 3.55], "O20": [1.86, 9.06, 2.66], "O21": [0.89, 0.4, 2.45], "O23": [2.89, 5.08, 7.04], "O25": [8.28, 0.64, 9.41], "O27": [2.95, 2.29, 9.29], "O28": [9.61, 0.71, 3.09], "O29": [6.08, 0.93, 11.39], "O31": [0.21, 2.03, -0.25], "O32": [1.46, 6.39, 2.17], "O33": [-0.29, 9.1, 4.73], "O34": [5.97, 2.56, 5.15], "O35": [0.54, 5.34, 10.35], "O38": [9.43, -0.17, 0.32], "O39": [6.42, 5.45, 1.67], "O41": [8.84, 3.18, 0.0], "O42": [-0.08, 5.62, 7.84], "O45": [5.7, 1.74, 8.46], "O46": [5.78, 4.11, 10.51], "O48": [10.75, 3.26, 2.45], "O51": [3.9, 5.49, 4.25], "O52": [3.07, 2.24, 6.27], "O56": [3.6, 0.41, 3.18], "O57": [7.95, 3.44, 3.16], "O58": [9.48, 6.1, -0.14], "O62": [2.53, 3.95, 0.6], "Y66": [7.88, 1.5, 4.38], "Y74": [4.48, 0.92, 5.09], "Y76": [2.7, 2.03, 1.83], "Y77": [8.49, 4.83, 1.38], "Y78": [1.99, 4.6, 5.11], "Y82": [10.09, 1.78, 0.95], "Y83": [0.16, 2.05, 3.99], "Y88": [2.08, 6.4, 0.14], "Y89": [10.39, -0.06, 9.71], "Y91": [7.26, 2.51, 10.11], "Y94": [6.98, 10.49, -0.66], "Y95": [2.01, 6.26, 8.55], "Y96": [4.15, 3.25, 7.75], "Y97": [4.24, 0.64, 10.0], "Y98": [1.27, 3.25, 10.37], "Y99": [4.01, 8.66, 10.39], "Y104": [-0.08, 7.67, 3.05], "Co105": [1.13, 4.43, 2.2]}}], "notes_on_the_results": {"caution": ["This cell began to crystallise in the search, at one charge or more, by the strength of its Bragg reflections. So its levels and bonds needn't be an amorphous film's, and its searched states are given no formation energy."]}}